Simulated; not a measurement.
{"formula": "ErO(OH)", "space_group": "P2_1/m", "property": "lattice thermal conductivity", "of": {"temperature_K": 600}, "method": {"name": "the phonons' Boltzmann equation with three-phonon, four-phonon and isotope scattering, and wave-like tunnelling between branches, on forces from r²SCAN", "program": "Our DFT code, phono3py 4.13 and FourPhonon 1.3, with our own scripts for the force constants", "known_error": "In our tests near 300 K, some in PBEsol, crystals that were too anharmonic for this method or had imaginary modes came out at 0.3 to 4 times the measured value."}, "notes": ["The crystal is taken as perfectly ordered, and any mixing of its elements on one kind of site, as in a solid solution, would usually lower the conductivity, and greatly if their masses differ widely.", "An element's sites are numbered in the order in which the structure lists them.", "Wavevectors q are in the reciprocal axes of the conventional cell.", "Our tests of these vibrations against measurement had no crystal with a partly filled 4f shell in the core.", "The remaining notes are on the crystal's structure and ground state.", "Er is calculated as trivalent, with its 4f electrons held in the core, so their moment and levels are left out. Its PAW file is pslibrary's, regenerated with an added f projector that was set by agreement with VASP.", "The gap in r²SCAN is usually too narrow, but the 4f levels that are left out, above all Pr's and Tb's, can really lie inside a wide gap, and make the real one narrower still."], "caution": "Some of these results are doubtful; see the notes after them.", "structure": {"cell": {"a": 4.26, "b": 3.579, "c": 5.88, "beta": 109.17}, "sites": [["Er", "2e", 0.1671, 0.25, 0.3112], ["O", "2e", 0.7332, 0.25, 0.4478], ["O", "2e", 0.7504, 0.25, 0.9378], ["H", "2e", 0.5176, 0.25, 0.9195]], "relaxed_in": "r²SCAN", "starting_structure": "a calculated one from the Materials Project"}, "values": {"conductivity_W_per_m_K": null}, "ground_state": {"method": "r²SCAN", "program": "our DFT code", "energy_above_hull_meV_per_atom": 0, "magnetic_order_without_4f_moments": "none"}, "notes_on_the_results": {"notes": ["The conductivity isn't settled, since at 600 K the calculated widths of its phonons are on average 97.1% of their frequencies, counting none as over 100%, and we trust this perturbation theory only up to 8%. Without four-phonon scattering, whose calculated rates are unsure once they are so high, the mean width would be 12.1%. The fitted force constants give no imaginary phonon.", "The solution itself came to 0.40 W/(m K), as a mean over directions. That and the figures below may be far off, and count as no values. In our tests, crystals that were too anharmonic mostly came out at 0.4 to 0.9 times their measured conductivities, but CuI at 4 times. The force constants were fitted to the forces in 178 randomly displaced supercells, with Born charges found by perturbation theory in our DFT code with r²SCAN.", "By direction, the solution came to 0.88 W/(m K) along a, 0.14 along b and 0.23 along c, and its principal values are 0.14, 0.18 and 0.89. The lowest lies along b. These values by direction aren't settled, since the mesh of phonons is too coarse for them.", "The heat capacity is 3.33 MJ/(m³ K). In displacements as large as classical thermal motion's, the cubic forces are 26% of the harmonic ones. The strongest bonds set that figure, which says little of a loosely held atom. Over all the modes, most of which carry little heat, the phonons' widths are on average 97.1% of their frequencies, and would be 12.1% without four-phonon scattering. Four-phonon collisions make 85% of the scattering of those that carry the heat.", "Half of the heat is carried by phonons below 41 cm⁻¹, and nine tenths below 233, in a spectrum that reaches 3812 and whose widest gap runs from 839 to 3789. Half is carried by free paths of over 2.2 nm, in modes that hold 0.10% of the heat capacity. Half is carried by phonons that are faster than 3.0 km/s, and half by those that live longer than 0.70 ps. These medians follow whichever modes still carry the heat, so more scattering can raise them.", "By frequency, in steps of 50 cm⁻¹ from zero, the shares of the heat are 60, 21, 6, 2, 0, 1, 2 and 2%, with 5% above 400. By branch, counted from the lowest at each wavevector, the first 6 carry 17, 29, 38, 2, 2 and 1%, and the other 18 together 11%.", "These are the 8 modes with the largest shares of the heat on this mesh of 1,287 wavevectors, each with its number of equivalent wavevectors, its frequency, speed and lifetime, and their joint share: branch 3 at q = (0, 0, 1/9), ×2, 36 cm⁻¹, 5.3 km/s, 4.7 ps, 25.5%; branch 1 at q = (2/11, 0, −1/9), ×2, 41 cm⁻¹, 2.8 km/s, 3.7 ps, 4.5%; branch 2 at q = (1/11, 1/13, −1/9), ×4, 36 cm⁻¹, 3.3 km/s, 1.1 ps, 4.3%; branch 2 at q = (0, 1/13, 0), ×2, 25 cm⁻¹, 3.5 km/s, 0.94 ps, 2.5%; branch 2 at q = (1/11, 0, −2/9), ×2, 36 cm⁻¹, 2.6 km/s, 2.4 ps, 2.5%; branch 3 at q = (2/11, 0, 0), ×2, 75 cm⁻¹, 4.3 km/s, 0.81 ps, 2.2%; branch 3 at q = (2/11, 0, −1/9), ×2, 70 cm⁻¹, 4.2 km/s, 0.69 ps, 1.9%; branch 2 at q = (0, 0, 1/9), ×2, 19 cm⁻¹, 2.9 km/s, 1.1 ps, 1.8%. The modes nearest Γ also stand for the longer waves that the mesh misses, so their shares, and those of the lowest frequencies, depend on the mesh. The four-phonon rates are sampled at random, so the lifetime and share of a mode that is scattered mostly that way can be far off.", "It would be the same with one isotope of each element, and the same by relaxation times, which treat every collision as resisting the flow. Tunnelling between modes gives 84% of it, or 0.34 W/(m K), which is left out of the shares of the heat above. Our own correction for the longest sound waves, which phono3py's mesh samples poorly, gives 3% of the conductivity. In grains of 100 nm, whose walls scatter every phonon, it is 0.40 W/(m K), or 100% as much. That includes 0.34 W/(m K) of tunnelling, which was calculated again with the walls' scattering added to the modes' widths. Of the heat in those grains, tunnelling aside, half is carried below 41 cm⁻¹ and nine tenths below 293, and the lowest three branches carry 83%. Tunnelling isn't calculated again for the mean value with one isotope of each element, but is held at 0.34 W/(m K). No value is given without four-phonon scattering, since it came out over three times as high or unphysical, as can happen where a mode has almost no three-phonon decay on the mesh.", "By the fitted force constants, the lowest optical mode at Γ is 125 cm⁻¹, moving the atoms mostly along b, with 67% of its kinetic energy on H and 30% on O (28% on O2); and the lowest mode of the waves that double the cell, at q = (0, 0, 1/2), is 58 cm⁻¹, moving the atoms mostly along b, with 89% of its kinetic energy on Er and 11% on O. A mode can be low because its atoms are heavy, so these shares needn't show which atom is held most loosely.", "At 600 K its phonons are strongly damped. Heat then also shifts their frequencies, which is left out, and can change the value by a third or more. The widths and the four-phonon share may be too high, and the conductivity too low, since the crystal has stiff bonds, with phonons up to 3812 cm⁻¹, and where such bonds swing, as in a molecular ion, this method can overstate four-phonon scattering. The 4f levels of Er, which scatter phonons and hold heat in a real crystal, are left out. Hydrogen's zero-point motion is large, and its effect on the force constants is left out. In our test, r²SCAN gave LiH 1.5 times its measured conductivity, and NaH 3 times a pressed pellet's.", "A separate calculation of its harmonic spectrum, by frozen waves, found no imaginary mode at its own wavevectors."]}, "run_times": {"this_property": ["Drawing of randomly displaced supercells: 1 s on 4 vCPUs (AMD EPYC).", "Our DFT code, r²SCAN single point, 182 runs: from 6 s (24 atoms, 8 k-points) to 20 s (40 atoms, 16 k-points) on 4 vCPUs (AMD EPYC), summing to 35 min.", "Our DFT code, r²SCAN DFPT permittivity and Born charges with their ground state (8 atoms, 96 k-points, 128-point k-mesh for the field's response in a reduced basis, 384-point k-mesh for the sum of the electric susceptibility): 38 s on 16 vCPUs (AMD EPYC).", "phono3py and FourPhonon, phonon Boltzmann transport with three-phonon scattering and randomly sampled four-phonon processes, after a fit of force constants to given forces (8 atoms, 1,287 three-phonon q-points): 3.7 min on 16 vCPUs (AMD EPYC).", "Together these used 3.5 vCPU-hours."]}}